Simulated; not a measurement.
{"formula": "CuTi2S4", "space_group": "Fd-3m", "property": "surface energy and work function", "of": {"face": "(1 0 0)", "terminations": ["half a plane of Cu, with Ti2S4 at 1.25 Å beneath it as cut", "half a plane of Cu, with Ti2S4 at 1.25 Å beneath it as cut"]}, "method": {"name": "r²SCAN on a slab", "program": "dft", "known_error": "In our r²SCAN tests on four faces of Fe and Ni, work functions were 0.25 to 1.0 eV too low, and Fe's mean surface energy matched measurement; other magnets' are untested."}, "notes": ["Those differ slightly, which adds to the error of any difference between the runs, and can by itself fail a check.", "The slab was started in the crystal's magnetic order, and no other was tried at the face.", "The surface stress is rough: in our test on one face of a metal, it went from 0.8 to 1.9 N/m with the mesh and the thickness.", "The moments are sizes, for each element's outermost atoms, however deep those lie. Each is within a sphere whose radius is about 0.4 of its atom's shortest bond, so a change in that bond at the face changes the value by that alone.", "The cut leaves half of one plane on each side, and a face that ends in a whole plane can have very different values.", "The cut breaks 8.0 Ti–S (2.45 Å) and 4.0 Cu–S (2.24 Å) bonds per nm², for the two new faces together.", "The slab's two sides end in the same planes, but their atoms may lie differently, so its energy and stress are their means, and any pair of numbers has one for each.", "The slab is bare and stoichiometric. A learned potential (PET-OMat) chose its cut and starting positions, from which r²SCAN relaxed it, with its middle held. A reconstruction may have been missed, and no other thickness was tried.", "The remaining notes are on the crystal's structure and ground state.", "Without a U, r²SCAN can turn an insulating sulfide or selenide with moments into a metal, as r²SCAN did GaV₄S₈ in our tests, though most such metals had no gap in HSE06 either."], "caution": "Some of these results are doubtful; see the notes after them.", "structure": {"origin_choice": 2, "cell": {"a": 9.982}, "sites": [["Cu", "8a", 0.125, 0.125, 0.125], ["Ti", "16d", 0.5, 0.5, 0.5], ["S", "32e", 0.2547, 0.2547, 0.2547]], "relaxed_in": "r²SCAN", "starting_structure": "a measured one from the Crystallography Open Database", "slab": {"atoms": 84, "thickness_A": 15.0, "surface_cell": {"a": 7.06, "b": 14.12, "gamma": 90.0}}}, "values": {"mean_surface_energy_J_per_m2": 0.56, "work_function_eV": [4.93, 4.93], "mean_tensile_surface_stress_averaged_over_directions_N_per_m": 0.2, "outer_atoms_move_out_from_slab_middle_A": [{"Cu": -1.69}, {"Cu": -1.69}], "moment_within_spheres_of_topmost_atoms_μB": [{"Ti": 0.09}, {"Ti": 0.08}], "their_moment_within_spheres_in_the_crystal_μB": [{"Ti": 0.31}, {"Ti": 0.31}]}, "ground_state": {"method": "r²SCAN", "program": "dft", "energy_above_hull_meV_per_atom": 0, "magnetic_order": "ferromagnetic"}, "notes_on_the_results": {"notes": ["Relaxing forms new Cu–S bonds of 2.38 Å in place of severed ones.", "It moves Cu atoms by up to 1.8 Å, so the values are of a face that has rearranged, and may no longer end as it was cut.", "Another cut of this face gives 0.56 J/m², as the mean of its two sides.", "The remaining notes are on the crystal's structure and ground state.", "Only estimates put some other structures of this formula higher, so one may still be lower. They rest partly on a stored DFT result in the DFT code's r²SCAN+rVV10, shifted by a fit to the scale of the DFT code's r²SCAN, and partly on a structure that a learned potential relaxed, and DFT didn't.", "DFT often gives a metal weak moments that the real one lacks, so this one's may not be real."]}, "run_times": {"this_property": ["The learned potential PET-OMat, first guess at the structure, which DFT may not use (14 atoms): 8 s on 4 vCPUs (AMD EPYC).", "The learned potential PET-OMat, screening and relaxations of candidate slabs, 4 runs: from 70 s (at most 96 atoms, 1 face) to 3.6 min (at most 96 atoms, 7 faces) on 16 vCPUs, summing to 9.0 min.", "r²SCAN relaxation in a fixed cell, 4 runs (spin-polarised, cell with vacuum): from 57 s (28 atoms, 36 k-points, 5 steps) to 7.9 min (84 atoms, 18 k-points, 7 steps) on 16 vCPUs (AMD EPYC), summing to 14 min.", "r²SCAN single point, 10 runs (spin-polarised): from 31 s (14 atoms, 768 k-points) to 6.0 min (84 atoms, 32 k-points, cell with vacuum) on 16 vCPUs (AMD EPYC), summing to 22 min.", "r²SCAN relaxation in a fixed cell, with its SCF unconverged (42 atoms, 24 k-points, spin-polarised, cell with vacuum): 43 min on 16 vCPUs (AMD EPYC).", "r²SCAN relaxation in a fixed cell (42 atoms, 24 k-points, spin-polarised, cell with vacuum, 7 steps): 65 min on 32 vCPUs (AMD EPYC).", "Together these used 58 vCPU-hours.", "These runs were for 5 cuts of its faces together."]}}